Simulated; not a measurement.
{"formula": "BaSrB12", "space_group": "Fm-3m", "property": "Bader charges", "method": {"name": "r²SCAN, with Bader's analysis of the density", "program": "our DFT code", "known_error": "In our tests on over 100 crystals, our DFT code's and VASP's mean charges of an element differed by 0.01 e in the median, and by about 0.3 e at most, in perchlorates, where our DFT code's match a calculation with all the electrons."}, "notes": ["A Bader charge is not an oxidation state: in a salt it's usually smaller, and in an alloy it also counts how the atoms share the space.", "Our own script averages the atoms' charges, and gives any maximum of the density on a bond between two like atoms of a non-metal or metalloid to those atoms.", "Electrons between the atoms, as in an electride, count as an atom's unless the density has a maximum there."], "caution": "The crystal's structure or ground state is in some doubt; see the notes after the results.", "structure": {"cell": {"a": 8.459}, "sites": [["Ba", "4a", 0, 0, 0], ["Sr", "4b", 0.5, 0.5, 0.5], ["B", "48g", 0.1023, 0.25, 0.25]], "relaxed_in": "r²SCAN", "starting_structure": "a calculated one from the Alexandria database"}, "values": {"mean_charges_e": {"Ba": 1.43, "Sr": 1.55, "B": -0.25}, "mean_basin_volumes_Å3": {"Ba": 21.5, "Sr": 17.0, "B": 9.4}}, "ground_state": {"method": "r²SCAN", "program": "our DFT code", "energy_above_hull_meV_per_atom": 4, "magnetic_order": "none"}, "notes_on_the_results": {"notes": ["The remaining notes are on the crystal's structure and ground state.", "The ground state's bands, in r²SCAN, touch or overlap only slightly, and that functional can close a real gap."]}, "run_times": {"this_property": ["Our DFT code, r²SCAN single point with Bader charges (14 atoms, 7×7×7 k-mesh): 15 s on 4 vCPUs (AMD EPYC)."]}}